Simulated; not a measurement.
{"fragment": "H2", "formula": "H2", "covered_by": "H*, 9 in the cell, or 8.0 a nm²", "face": "Mo(110)", "about": "Part of a network of reactions for the thermal atomic layer deposition of Mo on itself. The slab was cut from the crystal at rev-vdW-DF2's lattice (a = 3.149 Å), and is 6.7 Å thick, with its lowest 50% of atoms held. In rev-vdW-DF2's tests of this slab with Cl, CO and an adatom, a finer k-mesh than the energies' moved an energy of adsorption by up to 0.03 eV (1.5%), a wider cell (where the site was the same) by 0.02 eV (0.8%), and more held layers by 0.02 eV (0.9%), where the percentages are of those energies' mean size. ", "method": "Plane-wave PAW DFT in our DFT code. rev-vdW-DF2 made the structures and vibrations, from starts that learned potentials proposed, and r²SCAN+rVV10, optB88-vdW and RPBE are single points on those structures. optB88-vdW is close kin to rev-vdW-DF2, so their agreement shows little. RPBE has no dispersion, so it binds large fragments too weakly, to the slab and to each other. A star marks what is adsorbed. Energies are electronic, with no zero-point energy unless they say so. PET-MAD ran with D3 dispersion. The slab is Mo64, with its lowest 32 atoms held, in a cell of 1.12 nm² by 22.5 Å, with a dipole correction. Its k-mesh is 2×2 shifted for structures and 3×3 for energies, which are extrapolated from a Gaussian smearing of 0.2 eV. Each energy had a search for lower electronic states. rev-vdW-DF2's also tested for a magnet, and the other methods have spin only where it found one. In a bond or a structure the slab's atoms are marked (s) and the layer's (l), and z is from the slab's highest atom under the layer alone. Atoms count as bonded within 1.22 times the sum of their covalent radii plus 0.1 Å, and hollows of different stacking aren't told apart. Wavenumbers are with the slab held still, so by the reduced mass the stretch of a bond to one of its atoms is too low, by up to about half where that atom is much the lighter. The layer is held still too, so the stretch of a heavy atom's bond to one of its light atoms can be several times too low. The layer's copies are spectators, and whatever the equation names is added to them. Every structure has that same count, which stay whole on the slab but are arranged anew, and its energy is taken against the layer alone, as its own search arranged it, which needn't be the lowest way. What is added can squeeze the spectators into the rest of a small cell, which can cost more than on a wide face at this coverage. Only a metal atom that is added, bare or in a complex, may bond to spectators, and not if one of its ligands is their like. Any other bond to one counts as another species, and so as another step. Whether such a layer would form, or last at a process's temperature, isn't tested here.", "the_layer_alone_in_rev-vdW-DF2": {"copies_by_their_bonds": {"H to 3 Mo": 9}}, "known_errors": ["Against 9 binding energies of H, O and small molecules on Ru, Rh and Ir, derived from measurements, the mean absolute error was 0.33 eV (29% of the mean size) in rev-vdW-DF2, 0.49 (43%) in r²SCAN+rVV10, 0.33 (29%) in optB88-vdW and 0.29 (25%) in RPBE. In rev-vdW-DF2, all of them were too strong. RPBE's error is mostly that of NH₃ and two alkanes, which it binds too weakly or not at all. In rev-vdW-DF2, 7 differences between them of over 0.2 eV (0.61 on average) were 25% off, and 100% had the right sign. So rev-vdW-DF2 missed our pass mark (0.2 eV and 25%, with differences under 50% off and 85% right in sign). Trends between faces are barely tested. No measured case had a halogen, a precursor or a large ligand, or was on Mo or a compound.", "That check is of clean faces. Among spectators only two values were checked, water's binding among O on Ru and CO's barrier to burning among O on Rh (with 0.44 of a layer, against the measured 0.5), and the mean absolute error was 0.18 eV (20% of the mean size) in rev-vdW-DF2, 0.33 (37%) in r²SCAN+rVV10, 0.18 (21%) in optB88-vdW and 0.27 (30%) in RPBE. These are too few for a pass.", "A lower arrangement may exist. A fragment that is no step's reactant has seldom had such a start.", "Of 161 random states and tops on covered faces, a search twice as long from another seed found one lower by over 0.1 eV for 29 (18%), by 1.12 eV at most, and only a higher one for 25. It found one for 1 of the 2 that had none.", "In 14 random cases with no spin in the narrower cells, VASP's r²SCAN+rVV10 gave the saddles' heights over their two ends within 0.008 eV of this program's on average (1.0% of their mean size), and 0.04 eV at worst."], "search": "The learned potential PET-MAD relaxed 56 starts, and then 32 changes to the lowest. The starts brought the free molecule down onto the layer or into a hole in it, or took its poses from the clean face, so a lower form may lie behind a barrier. Some were set aside, as it left the surface (24 starts); it broke up (11 starts). Another learned potential relaxed the lowest again. DFT relaxed 5 of the proposed structures.", "reaction": "H2(g) → H2*", "its_energy_eV": {"covered": {"rev-vdW-DF2": -0.31, "r²SCAN+rVV10": -0.42, "optB88-vdW": -0.25, "RPBE": -0.09, "range": "0.33 eV, 123% of their mean size (0.17 eV without RPBE)", "signs": "agree"}, "clean": {"rev-vdW-DF2": -0.4, "r²SCAN+rVV10": -0.49, "optB88-vdW": -0.35, "RPBE": -0.21}}, "rise_from_the_clean_face_eV": {"rev-vdW-DF2": 0.09, "r²SCAN+rVV10": 0.08, "optB88-vdW": 0.11, "RPBE": 0.12, "range": "0.04 eV, of values near zero (0.03 eV without RPBE)", "signs": "agree"}, "entrance": "PET-MAD pressed the molecule through the layer onto the slab and lifted it off in several ways, and DFT relaxed only the highest point of the lowest one or two, with the height of its centre held and springs that keep its bonds from stretching far, which can raise it. A point whose layer then moved by over 0.8 Å is passed over, so the easiest way in may be lower. It lay 2.7 Å from the slab, and at -0.01 eV against the free molecule in rev-vdW-DF2. So no clear barrier over the gas was seen, but the potential may hide one further in.", "in_rev-vdW-DF2": {"bonded": "H to 1 Mo (×2)", "bonded_on_the_clean_face": "H to 1 Mo (×2)", "bonds_to_the_slab_Å": {"H1–Mo(s)": [1.9], "H2–Mo(s)": [1.91]}, "own_bonds_Å": {"H1–H2": 0.87}, "bader_charge_e": -0.15, "bader_charges_e": {"H1": -0.08, "H2": -0.07}, "work_function_eV": {"the_layer_alone": 4.79, "with_it": 4.71}, "wavenumbers_cm-1": "245 273 295 847 1504 2574", "to_the_nearest_spectators_Å": ["H1–H(l) 2.73", "H2–H(l) 3.33", "H2–H(l) 3.47"], "structure_Å": "H1 0.00 0.00 1.86; H2 0.78 -0.38 1.81; Mo(s) 0.28 -0.12 -0.01; H(l) -2.10 1.55 1.07; H(l) 3.39 1.54 1.05; H(l) -0.26 -3.61 1.05"}, "doubts": ["Some of these results are doubtful; see the notes after them."], "notes_on_the_results": {"doubts": ["On PET-MAD 11 of 56 starts of H2* broke up, so it may split where it reaches the slab, as most of those starts put it in a ready hole in the layer. Its state is only the lowest that stayed whole.", "On PET-MAD 17 of 40 starts of H2* on the clean face broke up, so it may split as it lands. Its state is only the lowest that stayed whole."]}, "run_times": ["a search for a fragment's layers with the learned potential PET-MAD (90 atoms): 822 s on 16 vCPUs (AMD EPYC).", "anneals by molecular dynamics, and relaxations with a learned potential, and not DFT (73 atoms): 88 s on one shared H100.", "relaxations with a learned potential, and not DFT, 2 runs (73 to 75 atoms): 1 s each on one shared H100.", "rev-vdW-DF2 relaxation of a slab in our DFT code, 9 runs (73 to 75 atoms): 34 to 162 s each on 16 vCPUs (AMD EPYC, Intel Xeon).", "rev-vdW-DF2 single point on a slab in our DFT code, with a search for lower electronic states, 4 runs (73 to 75 atoms): 17 to 358 s each on 16 vCPUs (AMD EPYC).", "a search for a fragment's poses with the learned potential PET-MAD (66 atoms): 113 s on 16 vCPUs (AMD EPYC).", "a search for a fragment's poses among spectators with the learned potential PET-MAD, 2 runs (75 atoms): 161 to 338 s each on 16 vCPUs (AMD EPYC, Intel Xeon).", "r²SCAN+rVV10 single point on a slab in our DFT code, with a search for lower electronic states, 3 runs (73 to 75 atoms): 121 to 162 s each on 16 vCPUs (AMD EPYC).", "optB88-vdW single point on a slab in our DFT code, with a search for lower electronic states, 3 runs (73 to 75 atoms): 37 to 56 s each on 16 vCPUs (AMD EPYC).", "RPBE single point on a slab in our DFT code, with a search for lower electronic states, 3 runs (73 to 75 atoms): 28 to 30 s each on 16 vCPUs (AMD EPYC).", "rev-vdW-DF2 force constants of an adsorbate by finite differences in our DFT code (75 atoms): 120 s on 16 vCPUs (AMD EPYC).", "rev-vdW-DF2 relaxation with a molecule's height held in our DFT code, with the learned potential PET-MAD choosing the steps, 2 runs (75 atoms): 48 to 70 s each on 16 vCPUs (AMD EPYC)."]}